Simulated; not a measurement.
{"formula": "Lu2Ti2O5Se2", "space_group": "I4/mmm", "property": "Bader charges", "method": {"name": "r²SCAN, with Bader's analysis of the density", "program": "our DFT code", "known_error": "In our tests on over 100 crystals, our DFT code's and VASP's mean charges of an element differed by 0.01 e in the median, and by about 0.3 e at most, in perchlorates, where our DFT code's match a calculation with all the electrons."}, "notes": ["Sites are numbered by element in the order of the structure's list, and are given only where an element's atoms differ by 0.05 e or more.", "A Bader charge is not an oxidation state: in a salt it's usually smaller, and in an alloy it also counts how the atoms share the space.", "Our own script averages the atoms' charges, and gives any maximum of the density on a bond between two like atoms of a non-metal or metalloid to those atoms."], "caution": "The crystal's structure or ground state is in some doubt; see the notes after the results.", "structure": {"cell": {"a": 3.754, "c": 24.126}, "sites": [["Lu", "4e", 0, 0, 0.3443], ["Ti", "4e", 0, 0, 0.0747], ["O", "2a", 0, 0, 0], ["O", "8g", 0, 0.5, 0.0946], ["Se", "4e", 0, 0, 0.2006]], "relaxed_in": "r²SCAN", "starting_structure": "a calculated one from the Alexandria database"}, "values": {"mean_charges_e": {"Lu": 2.06, "Ti": 2.32, "O": -1.26, "Se": -1.23}, "charges_of_unlike_sites_e": {"O1": -1.1, "O2": -1.3}, "mean_basin_volumes_Å3": {"Lu": 12.7, "Ti": 7.3, "O": 14.4, "Se": 27.8}}, "ground_state": {"method": "r²SCAN", "program": "our DFT code", "energy_above_hull_meV_per_atom": 15, "magnetic_order": "none"}, "notes_on_the_results": {"notes": ["The remaining notes are on the crystal's structure and ground state.", "In r²SCAN, a gap as narrow as this crystal's is often half the real one, or less."]}, "run_times": {"this_property": ["Our DFT code, r²SCAN single point with Bader charges (11 atoms, 256 k-points): 44 s on 4 vCPUs (Intel Xeon)."]}}